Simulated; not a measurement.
{"formula": "CuIrF6", "space_group": "P-1", "property": "band gap and magnetic moments under pressure", "method": {"name": "r²SCAN, from cells of slightly less and more volume with the shape and atoms relaxed, at 0 K", "program": "dft", "known_error": "In our tests of r²SCAN on nine mostly stiff crystals without moments, the gap's dE/d ln V was on average 1.0 eV from the measured one and its dE/dP 7 meV per GPa, though a soft crystal's error per GPa can be many times that, and those tests say nothing of a magnet's slopes."}, "notes": ["The slopes leave out spin–orbit coupling, which can change them.", "The remaining notes are on the crystal's structure and ground state.", "The magnetic orders were compared without spin–orbit coupling, which is strong on Ir, and can change which is lowest.", "r²SCAN can choose the wrong magnetic order, or give one to a crystal that really has none."], "caution": "The crystal's structure or ground state is in some doubt; see the notes after the results.", "values": {"gap_slope_with_pressure_meV_per_GPa": -48.2, "gap_slope_with_log_volume_eV": 1.81, "least_direct_gap_slope_with_log_volume_eV": 1.22, "log_moment_slope_with_log_volume": 0.0, "hydrostatic_bulk_modulus_GPa": 37.6}, "structure": {"cell": {"a": 4.848, "b": 4.959, "c": 5.358, "alpha": 62.77, "beta": 88.93, "gamma": 61.37}, "sites": [["Cu", "1a", 0, 0, 0], ["Ir", "1f", 0.5, 0, 0.5], ["F", "2i", 0.1099, 0.1411, 0.2586], ["F", "2i", 0.2461, 0.1533, 0.7529], ["F", "2i", 0.4194, 0.4725, 0.2614]], "relaxed_in": "r²SCAN", "starting_structure": "a calculated one, made by putting other elements into a structure from the Materials Project or the Crystallography Open Database and relaxing it with the learned potential PET-OMat"}, "ground_state": {"method": "r²SCAN", "program": "dft", "energy_above_hull_meV_per_atom": 0, "band_gap_eV": 0.29, "band_gap_with_spin_orbit_eV": 0.24, "magnetic_order": "ferromagnetic"}, "notes_on_the_results": {"notes": ["With 1% less and more volume (steps of 0.01 in ln V), and the shape and atoms relaxed, in the same magnetic order, the pressure changes by +0.40 and −0.36 GPa, which is a bulk modulus of 37.6 GPa. Each 1% of volume changes a by 0.37%, b by 0.54% and c by 0.16%, and the angles too.", "The r²SCAN gap changes by −18 meV when squeezed and by +18 meV when stretched, so dE/d ln V is 1.81 eV and dE/dP is −48.2 meV per GPa.", "The least direct gap changes by −12 meV when squeezed and by +12 meV when stretched, so its dE/d ln V is 1.22 eV and its dE/dP is −32.5 meV per GPa.", "The integral of the spin density's size, which is 0.26 μB per atom, changes by 0.00% when squeezed and by 0.00% when stretched, so d ln m/d ln V is 0.00. The net moment doesn't change.", "The remaining notes are on the crystal's structure and ground state.", "The crystal's relaxation began in space group R-3 with 8 atoms in the primitive cell, and didn't keep that symmetry.", "Without a U, the gap in r²SCAN of a compound with moments on an open d shell can be several times too narrow."]}, "run_times": {"this_property": ["r²SCAN relaxation in a fixed cell, 11 runs (32 atoms, 100 k-points, spin-polarised): from 43 s (1 step) to 2.7 min (7 steps) on 16 vCPUs (AMD EPYC), summing to 20 min.", "r²SCAN single point, 3 runs (8 atoms, 448 k-points, spin-polarised): 15 to 17 s each on 16 vCPUs (AMD EPYC), summing to 48 s.", "r²SCAN single point with band energies, 3 runs (8 atoms, 448 k-points, bands at 660 k-points, spin-polarised): 22 to 28 s each on 16 vCPUs (AMD EPYC), summing to 76 s.", "Together these used 5.8 vCPU-hours."]}}